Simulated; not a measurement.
{"formula": "Ca2ScAg3", "space_group": "P4/mmm", "property": "Bader charges", "method": {"name": "r²SCAN, with Bader's analysis of the density", "program": "our DFT code", "known_error": "In our tests on over 100 crystals, our DFT code's and VASP's mean charges of an element differed by 0.01 e in the median, and by about 0.3 e at most, in perchlorates, where our DFT code's match a calculation with all the electrons."}, "notes": ["Sites are numbered by element in the order of the structure's list, and are given only where an element's atoms differ by 0.05 e or more.", "A Bader charge is not an oxidation state: in a salt it's usually smaller, and in an alloy it also counts how the atoms share the space.", "Our own script averages the atoms' charges, and gives any maximum of the density on a bond between two like atoms of a non-metal or metalloid to those atoms.", "Electrons between the atoms, as in an electride, count as an atom's unless the density has a maximum there."], "values": {"mean_charges_e": {"Ca": 1.33, "Sc": 1.54, "Ag": -1.4}, "charges_of_unlike_sites_e": {"Ag1": -1.31, "Ag2": -1.44}, "mean_basin_volumes_Å3": {"Ca": 15.0, "Sc": 12.4, "Ag": 32.2}}, "structure": {"cell": {"a": 3.566, "c": 10.929}, "sites": [["Ca", "2g", 0, 0, 0.3232], ["Sc", "1a", 0, 0, 0], ["Ag", "1d", 0.5, 0.5, 0.5], ["Ag", "2h", 0.5, 0.5, 0.138]], "relaxed_in": "r²SCAN", "starting_structure": "a calculated one from the Alexandria database"}, "ground_state": {"method": "r²SCAN", "program": "our DFT code", "energy_above_hull_meV_per_atom": 30, "magnetic_order": "none"}, "run_times": {"this_property": ["Our DFT code, r²SCAN single point with Bader charges (6 atoms, 588 k-points): 13 s on 4 vCPUs (AMD EPYC)."]}}